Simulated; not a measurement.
{"material": "monolayer GaTe on Ta₂Se", "family": "contacts to monolayer semiconductors", "design": {"channel": "GaTe", "contact": "Ta2Se", "face": null}, "system": "monolayer GaTe on Ta₂Se", "channel": "GaTe", "contact": "Ta₂Se", "contact_structure": "tetragonal", "contact_face": "(001)", "method": "One unstrained sheet on a slab of the contact, relaxed in r²SCAN+rVV10 by our DFT code, with 0.1 eV of Gaussian smearing, from a structure that the learned potential PET-MAD had chosen and relaxed. The free sheet's HSE06 band edges, with spin–orbit shifts from r²SCAN in VASP, are placed by the electrostatic potential at the sheet's innermost atoms. The values are the cells' weighted mean.", "check_against_measurements": {"summary": "Against published spectra of 18 monolayers on clean conductors (such as those of Bruix et al.), hole barriers were 0.20 eV off (root mean square, and 0.64 at worst), and the change from one channel to another 0.13 eV off, while three monolayer transistors' electron barriers (Xing et al. and Liu et al.) were 0.16 to 0.63 eV under the calculated ones. The change from one contact to another is much less sure: in those spectra it was 0.23 eV off, no better than predicting no change (0.20), and in devices, mostly of thicker flakes that were calculated as one sheet, it was 0.34 eV off against 0.42, a gain that rests on one laboratory's series, with only 5 of 14 large calculated changes measured at half their size or more. One more measured contact gave no result, as its relaxation didn't settle. A later comparison, with one spectrum each of MoSSe, WSSe, PtTe₂, phosphorene, arsenene and PbI₂ (such as that of Sakano et al.), was worse: their hole barriers were 0.38 eV off (0.73 for phosphorene), and a change of channel 0.41 eV, against 0.73 for predicting none. Beyond those, only the dichalcogenides of Mo and W, PtSe₂, InSe and GaSe were compared. The other properties, the metallic compounds and most of the other contacts weren't.", "properties": {"electron barrier": {"bar": "missed, with an error of 0.23 eV in a change of contact in spectra, against 0.20 for predicting no change, though it met the bar in devices and, over all the spectra, for a change of channel", "least_change_taken_as_resolved": "0.45 eV"}, "hole barrier": {"bar": "missed, with an error of 0.23 eV in a change of contact in spectra, against 0.20 for predicting no change, though it met the bar in devices and, over all the spectra, for a change of channel", "least_change_taken_as_resolved": "0.45 eV"}}, "failed": {"a barrier's change between two contacts, against spectra": "an error in a change of 0.23 eV, against a bar of 0.40 and 0.20 for predicting no change, though it beat that against devices"}}, "limits": "This is an ideal, clean and static contact to an undoped sheet, unlike a metal that is evaporated straight onto one. The free sheet's edges are moved rigidly, which leaves out the contact's screening of the gap and the mixing of their states. Barriers read from transistors can be far lower. Only pure Fe, Co and Ni have spin, and no charge density wave is looked for, though a contact's free top layer can relax into one. The sheet can shift one thin slab's work function by up to about 0.3 eV.", "definitions": "The electron barrier is the sheet's conduction edge less the Fermi level, and the hole barrier the Fermi level less its valence edge. The spacing is between the two facing planes of atoms. The work of separation parts the two without letting either relax.", "free_sheet": {"structure": "GaSe type", "lattice_A": [4.064, 4.064], "ionisation_energy_eV": 5.626, "electron_affinity_eV": 3.504}, "values": {"electron_barrier_eV": 0.374, "hole_barrier_eV": 1.748, "work_function_of_slab_underside_eV": 3.76, "vacuum_level_change_on_adding_sheet_eV": 0.122, "rigid_work_of_separation_J_per_m2": 0.291, "spacing_between_outer_planes_A": 3.499}, "cells": [{"contact_thickness": "1 layer", "contact_strains": [0.0171, -0.0213], "area_A2": 214.53, "weight": 1, "values": {"electron_barrier_eV": 0.374, "hole_barrier_eV": 1.748, "work_function_of_slab_underside_eV": 3.76, "vacuum_level_change_on_adding_sheet_eV": 0.122, "rigid_work_of_separation_J_per_m2": 0.291, "spacing_between_outer_planes_A": 3.499}, "largest_force_eV_per_A": 0.015, "structure_from_learned_potential": {"cell_A": [[-2.032, 10.558, 0.0], [-20.319, 0.0, 0.0], [0.0, 0.0, 29.735]], "symbols": ["Ga", "Ga", "Te", "Te", "Ga", "Ga", "Te", "Te", "Ga", "Ga", "Te", "Te", "Ga", "Ga", "Te", "Te", "Ga", "Ga", "Te", "Te", "Ga", "Ga", "Te", "Te", "Ga", "Ga", "Te", "Te", "Ga", "Ga", "Te", "Te", "Ga", "Ga", "Te", "Te", "Ga", "Ga", "Te", "Te", "Ga", "Ga", "Te", "Te", "Ga", "Ga", "Te", "Te", "Ga", "Ga", "Te", "Te", "Ga", "Ga", "Te", "Te", "Ga", "Ga", "Te", "Te", "Se", "Se", "Se", "Se", "Se", "Se", "Se", "Se", "Se", "Se", "Se", "Se", "Se", "Se", "Se", "Se", "Se", "Se", "Se", "Ta", "Ta", "Ta", "Ta", "Ta", "Ta", "Ta", "Ta", "Ta", "Ta", "Ta", "Ta", "Ta", "Ta", "Ta", "Ta", "Ta", "Ta", "Ta", "Ta", "Ta", "Ta", "Ta", "Ta", "Ta", "Ta", "Ta", "Ta", "Ta", "Ta", "Ta", "Ta", "Ta", "Ta", "Ta", "Ta", "Ta", "Ta", "Ta", "Ta", "Ta", "Ta", "Ta", "Ta", "Ta", "Ta", "Ta", "Ta", "Ta", "Ta", "Ta", "Ta", "Ta", "Ta", "Ta", "Ta", "Ta", "Ta", "Ta", "Ta", "Ta", "Ta", "Ta", "Ta", "Ta", "Ta", "Ta", "Ta", "Ta", "Ta", "Ta", "Ta", "Ta", "Ta", "Ta", "Ta", "Se", "Se", "Se", "Se", "Se", "Se", "Se", "Se", "Se", "Se", "Se", "Se", "Se", "Se", "Se", "Se", "Se", "Se", "Se"], "positions_A": [[-29.018, 9.118, 21.472], [-29.023, 9.106, 19.052], [-29.004, 11.476, 22.716], [-29.002, 11.458, 17.8], [-31.047, 12.644, 21.459], [-31.05, 12.634, 19.039], [-31.039, 14.992, 22.722], [-31.021, 14.976, 17.765], [-33.064, 16.17, 21.446], [-33.058, 16.16, 19.022], [-33.082, 18.505, 22.735], [-33.064, 18.498, 17.737], [-24.945, 9.135, 21.471], [-24.947, 9.139, 19.054], [-24.926, 11.49, 22.716], [-24.931, 11.48, 17.775], [-26.967, 12.658, 21.461], [-26.965, 12.657, 19.038], [-26.966, 15.0, 22.734], [-26.967, 14.999, 17.756], [-29.001, 16.165, 21.464], [-28.998, 16.157, 19.041], [-29.007, 18.511, 22.732], [-29.009, 18.513, 17.79], [-20.865, 9.143, 21.441], [-20.862, 9.151, 19.016], [-20.866, 11.484, 22.712], [-20.868, 11.486, 17.718], [-22.893, 12.659, 21.44], [-22.888, 12.665, 19.012], [-22.899, 14.999, 22.716], [-22.913, 15.009, 17.731], [-24.937, 16.165, 21.454], [-24.937, 16.168, 19.032], [-24.927, 18.519, 22.706], [-24.946, 18.528, 17.789], [-16.803, 9.134, 21.424], [-16.798, 9.132, 18.996], [-16.819, 11.468, 22.712], [-16.812, 11.471, 17.709], [-18.838, 12.645, 21.428], [-18.836, 12.646, 19.001], [-18.843, 14.992, 22.694], [-18.846, 14.995, 17.731], [-20.877, 16.167, 21.431], [-20.877, 16.172, 19.006], [-20.865, 18.516, 22.692], [-20.87, 18.521, 17.737], [-12.749, 9.118, 21.443], [-12.749, 9.104, 19.017], [-12.758, 11.462, 22.717], [-12.751, 11.454, 17.753], [-14.789, 12.633, 21.444], [-14.791, 12.621, 19.021], [-14.784, 14.989, 22.693], [-14.769, 14.972, 17.764], [-16.815, 16.169, 21.43], [-16.814, 16.164, 19.006], [-16.817, 18.51, 22.705], [-16.802, 18.501, 17.718], [-19.033, 10.004, 14.239], [-15.724, 9.458, 14.232], [-12.409, 8.907, 14.237], [-9.082, 8.347, 14.224], [-5.762, 7.779, 14.194], [-2.454, 7.214, 14.193], [-19.464, 6.662, 14.221], [-16.148, 6.121, 14.232], [-12.837, 5.576, 14.21], [-9.53, 5.02, 14.204], [-6.21, 4.453, 14.224], [-2.882, 3.884, 14.232], [-19.88, 3.326, 14.225], [-16.573, 2.778, 14.232], [-13.254, 2.234, 14.237], [-9.934, 1.684, 14.207], [-6.629, 1.122, 14.17], [-3.325, 0.553, 14.187], [-0.007, -0.005, 14.228], [-18.446, 1.384, 12.988], [-15.133, 0.84, 12.99], [-11.821, 0.288, 12.989], [-10.54, 10.283, 12.98], [-7.221, 9.723, 12.966], [-3.9, 9.17, 12.97], [-20.903, 8.617, 12.986], [-17.594, 8.061, 12.989], [-14.283, 7.515, 12.985], [-10.968, 6.965, 12.982], [-7.65, 6.396, 12.978], [-4.329, 5.826, 12.979], [-1.012, 5.27, 12.981], [-18.016, 4.724, 12.987], [-14.708, 4.172, 12.988], [-11.397, 3.62, 12.979], [-8.078, 3.072, 12.97], [-4.758, 2.512, 12.973], [-1.44, 1.946, 12.984], [-19.034, 10.003, 11.378], [-15.723, 9.45, 11.377], [-12.41, 8.896, 11.375], [-9.092, 8.338, 11.368], [-5.773, 7.778, 11.361], [-2.458, 7.22, 11.363], [-19.464, 6.666, 11.372], [-16.149, 6.115, 11.375], [-12.835, 5.562, 11.369], [-9.523, 5.007, 11.365], [-6.204, 4.448, 11.368], [-2.884, 3.889, 11.372], [-19.889, 3.332, 11.373], [-16.577, 2.778, 11.376], [-13.263, 2.225, 11.375], [-9.947, 1.671, 11.366], [-6.632, 1.114, 11.356], [-3.316, 0.556, 11.36], [0.001, -0.0, 11.372], [-18.448, 1.389, 9.832], [-15.132, 0.834, 9.832], [-11.817, 0.278, 9.832], [-10.534, 10.28, 9.832], [-7.219, 9.725, 9.832], [-3.903, 9.169, 9.832], [-20.907, 8.613, 9.832], [-17.592, 8.058, 9.832], [-14.277, 7.502, 9.832], [-10.962, 6.946, 9.832], [-7.646, 6.39, 9.832], [-4.331, 5.835, 9.832], [-1.016, 5.279, 9.832], [-18.02, 4.723, 9.832], [-14.705, 4.168, 9.832], [-11.39, 3.612, 9.832], [-8.074, 3.056, 9.832], [-4.759, 2.501, 9.832], [-1.444, 1.945, 9.832], [-19.036, 10.002, 8.22], [-15.721, 9.447, 8.22], [-12.405, 8.891, 8.22], [-9.09, 8.335, 8.22], [-5.775, 7.78, 8.22], [-2.46, 7.224, 8.22], [-19.464, 6.668, 8.22], [-16.148, 6.113, 8.22], [-12.833, 5.557, 8.22], [-9.518, 5.001, 8.22], [-6.203, 4.446, 8.22], [-2.888, 3.89, 8.22], [-19.892, 3.334, 8.22], [-16.576, 2.778, 8.22], [-13.261, 2.223, 8.22], [-9.946, 1.667, 8.22], [-6.63, 1.111, 8.22], [-3.315, 0.556, 8.22], [0.0, 0.0, 8.22], [-18.448, 1.389, 7.0], [-15.132, 0.834, 7.0], [-11.817, 0.278, 7.0], [-10.534, 10.28, 7.0], [-7.219, 9.725, 7.0], [-3.903, 9.169, 7.0], [-20.907, 8.613, 7.0], [-17.592, 8.058, 7.0], [-14.277, 7.502, 7.0], [-10.962, 6.946, 7.0], [-7.646, 6.39, 7.0], [-4.331, 5.835, 7.0], [-1.016, 5.279, 7.0], [-18.02, 4.723, 7.0], [-14.705, 4.168, 7.0], [-11.39, 3.612, 7.0], [-8.074, 3.056, 7.0], [-4.759, 2.501, 7.0], [-1.444, 1.945, 7.0]]}, "structure_after_dft": {"cell_A": [[-2.032, 10.558, 0.0], [-20.319, 0.0, 0.0], [0.0, 0.0, 29.735]], "symbols": ["Ga", "Ga", "Te", "Te", "Ga", "Ga", "Te", "Te", "Ga", "Ga", "Te", "Te", "Ga", "Ga", "Te", "Te", "Ga", "Ga", "Te", "Te", "Ga", "Ga", "Te", "Te", "Ga", "Ga", "Te", "Te", "Ga", "Ga", "Te", "Te", "Ga", "Ga", "Te", "Te", "Ga", "Ga", "Te", "Te", "Ga", "Ga", "Te", "Te", "Ga", "Ga", "Te", "Te", "Ga", "Ga", "Te", "Te", "Ga", "Ga", "Te", "Te", "Ga", "Ga", "Te", "Te", "Se", "Se", "Se", "Se", "Se", "Se", "Se", "Se", "Se", "Se", "Se", "Se", "Se", "Se", "Se", "Se", "Se", "Se", "Se", "Ta", "Ta", "Ta", "Ta", "Ta", "Ta", "Ta", "Ta", "Ta", "Ta", "Ta", "Ta", "Ta", "Ta", "Ta", "Ta", "Ta", "Ta", "Ta", "Ta", "Ta", "Ta", "Ta", "Ta", "Ta", "Ta", "Ta", "Ta", "Ta", "Ta", "Ta", "Ta", "Ta", "Ta", "Ta", "Ta", "Ta", "Ta", "Ta", "Ta", "Ta", "Ta", "Ta", "Ta", "Ta", "Ta", "Ta", "Ta", "Ta", "Ta", "Ta", "Ta", "Ta", "Ta", "Ta", "Ta", "Ta", "Ta", "Ta", "Ta", "Ta", "Ta", "Ta", "Ta", "Ta", "Ta", "Ta", "Ta", "Ta", "Ta", "Ta", "Ta", "Ta", "Ta", "Ta", "Ta", "Se", "Se", "Se", "Se", "Se", "Se", "Se", "Se", "Se", "Se", "Se", "Se", "Se", "Se", "Se", "Se", "Se", "Se", "Se"], "positions_A": [[-29.016, 9.114, 21.473], [-29.022, 9.102, 19.049], [-29.003, 11.471, 22.713], [-29.0, 11.454, 17.807], [-31.044, 12.636, 21.459], [-31.047, 12.626, 19.034], [-31.041, 14.987, 22.711], [-31.013, 14.966, 17.768], [-33.065, 16.157, 21.434], [-33.058, 16.146, 19.005], [-33.086, 18.494, 22.714], [-33.06, 18.489, 17.737], [-24.948, 9.136, 21.457], [-24.957, 9.143, 19.034], [-24.921, 11.491, 22.698], [-24.938, 11.489, 17.771], [-26.969, 12.658, 21.46], [-26.967, 12.663, 19.034], [-26.962, 15.003, 22.722], [-26.975, 15.002, 17.752], [-29.001, 16.164, 21.463], [-28.998, 16.159, 19.036], [-29.004, 18.511, 22.725], [-29.021, 18.511, 17.784], [-20.87, 9.145, 21.402], [-20.87, 9.158, 18.974], [-20.864, 11.485, 22.669], [-20.877, 11.497, 17.69], [-22.895, 12.663, 21.416], [-22.89, 12.675, 18.986], [-22.896, 15.005, 22.68], [-22.929, 15.02, 17.712], [-24.94, 16.173, 21.436], [-24.944, 16.179, 19.01], [-24.924, 18.526, 22.681], [-24.961, 18.538, 17.766], [-16.803, 9.127, 21.383], [-16.796, 9.127, 18.952], [-16.823, 11.462, 22.664], [-16.81, 11.47, 17.679], [-18.839, 12.643, 21.386], [-18.837, 12.645, 18.956], [-18.846, 14.989, 22.645], [-18.85, 14.996, 17.701], [-20.878, 16.17, 21.391], [-20.881, 16.178, 18.963], [-20.868, 18.517, 22.646], [-20.875, 18.527, 17.706], [-12.75, 9.107, 21.426], [-12.747, 9.092, 18.998], [-12.765, 11.453, 22.692], [-12.744, 11.442, 17.749], [-14.787, 12.627, 21.414], [-14.788, 12.614, 18.989], [-14.791, 14.978, 22.665], [-14.761, 14.96, 17.736], [-16.812, 16.16, 21.391], [-16.807, 16.155, 18.963], [-16.825, 18.498, 22.666], [-16.794, 18.495, 17.691], [-19.037, 9.999, 14.254], [-15.726, 9.455, 14.247], [-12.41, 8.904, 14.253], [-9.086, 8.342, 14.246], [-5.765, 7.774, 14.224], [-2.453, 7.209, 14.217], [-19.464, 6.657, 14.239], [-16.15, 6.116, 14.248], [-12.84, 5.572, 14.23], [-9.53, 5.015, 14.226], [-6.21, 4.448, 14.243], [-2.884, 3.881, 14.25], [-19.883, 3.322, 14.242], [-16.573, 2.774, 14.247], [-13.258, 2.231, 14.252], [-9.942, 1.679, 14.228], [-6.632, 1.117, 14.207], [-3.322, 0.549, 14.218], [-0.005, -0.01, 14.248], [-18.444, 1.38, 13.006], [-15.133, 0.836, 13.008], [-11.822, 0.287, 13.008], [-10.54, 10.283, 13.0], [-7.221, 9.72, 12.991], [-3.898, 9.162, 12.994], [-20.901, 8.609, 13.004], [-17.593, 8.058, 13.007], [-14.283, 7.514, 13.003], [-10.967, 6.963, 13.001], [-7.648, 6.395, 13.002], [-4.328, 5.823, 12.999], [-1.01, 5.264, 12.999], [-18.016, 4.718, 13.005], [-14.708, 4.171, 13.006], [-11.398, 3.621, 12.998], [-8.079, 3.068, 12.992], [-4.756, 2.505, 12.997], [-1.438, 1.938, 13.004], [-19.035, 10.002, 11.388], [-15.722, 9.449, 11.386], [-12.409, 8.895, 11.386], [-9.091, 8.337, 11.383], [-5.773, 7.777, 11.378], [-2.457, 7.22, 11.378], [-19.462, 6.666, 11.384], [-16.149, 6.114, 11.386], [-12.836, 5.562, 11.382], [-9.521, 5.006, 11.38], [-6.204, 4.447, 11.383], [-2.885, 3.887, 11.385], [-19.889, 3.33, 11.384], [-16.576, 2.777, 11.386], [-13.263, 2.225, 11.386], [-9.947, 1.67, 11.38], [-6.632, 1.113, 11.374], [-3.315, 0.555, 11.377], [0.002, -0.002, 11.385], [-18.448, 1.389, 9.849], [-15.132, 0.834, 9.849], [-11.817, 0.278, 9.849], [-10.534, 10.28, 9.849], [-7.219, 9.725, 9.849], [-3.903, 9.169, 9.849], [-20.907, 8.613, 9.849], [-17.592, 8.058, 9.849], [-14.277, 7.502, 9.849], [-10.962, 6.946, 9.849], [-7.646, 6.39, 9.849], [-4.331, 5.835, 9.849], [-1.016, 5.279, 9.849], [-18.02, 4.723, 9.849], [-14.705, 4.168, 9.849], [-11.39, 3.612, 9.849], [-8.074, 3.056, 9.849], [-4.759, 2.501, 9.849], [-1.444, 1.945, 9.849], [-19.036, 10.002, 8.232], [-15.721, 9.447, 8.232], [-12.405, 8.891, 8.232], [-9.09, 8.335, 8.232], [-5.775, 7.78, 8.232], [-2.46, 7.224, 8.232], [-19.464, 6.668, 8.232], [-16.148, 6.113, 8.232], [-12.833, 5.557, 8.232], [-9.518, 5.001, 8.232], [-6.203, 4.446, 8.232], [-2.888, 3.89, 8.232], [-19.892, 3.334, 8.232], [-16.576, 2.778, 8.232], [-13.261, 2.223, 8.232], [-9.946, 1.667, 8.232], [-6.63, 1.111, 8.232], [-3.315, 0.556, 8.232], [0.0, 0.0, 8.232], [-18.448, 1.389, 6.994], [-15.132, 0.834, 6.994], [-11.817, 0.278, 6.994], [-10.534, 10.28, 6.994], [-7.219, 9.725, 6.994], [-3.903, 9.169, 6.994], [-20.907, 8.613, 6.994], [-17.592, 8.058, 6.994], [-14.277, 7.502, 6.994], [-10.962, 6.946, 6.994], [-7.646, 6.39, 6.994], [-4.331, 5.835, 6.994], [-1.016, 5.279, 6.994], [-18.02, 4.723, 6.994], [-14.705, 4.168, 6.994], [-11.39, 3.612, 6.994], [-8.074, 3.056, 6.994], [-4.759, 2.501, 6.994], [-1.444, 1.945, 6.994]]}}], "run_times": ["starting structure from the learned potential PET-MAD (174 atoms): 52 s on 16 vCPUs (AMD EPYC).", "r²SCAN+rVV10 relaxation in our DFT code (174 atoms): 1,417 s on 60 vCPUs (AMD EPYC).", "r²SCAN+rVV10 single point in our DFT code (174 atoms): 362 s on 60 vCPUs (AMD EPYC).", "r²SCAN+rVV10 single points on the whole and its two parts in our DFT code (174 atoms): 486 s on 60 vCPUs (AMD EPYC)."]}